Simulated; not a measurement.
{"material": "amorphous SiO₂/largely crystalline HfO₂ with an oxide layer of 50% Gd and 50% La, at 10.9×10¹⁴ cations/cm²", "family": "thinner and thicker dipole layers between amorphous silica and largely crystalline hafnia", "design": {"dopant": "Gd", "codopant": "La", "share": 50, "cations": 12}, "added_cations_1e14_per_cm2": {"Gd": 5.44, "La": 5.44}, "method": "Learned potentials made this structure. NEP89 quenched the two films, and PET-MAD relaxed them, and then, with every mass set to 25 u, melted the middle of the stack at 5000 K, held it at 3200 K for 4.5 ps, cooled it to 1400 K in 9 ps and then to 100 K, and relaxed it. r²SCAN in VASP at 420 eV (PAW, Γ point, dipole correction) then relaxed it for up to 12 steps, towards 0.12 eV/Å. Atoms tagged 0 stayed where the potentials put them, and those tagged 2 moved as one body. A threshold shift is the vacuum step of a blank, which is the same stack with a layer of HfO₂, less this stack's. The learned potential is poor for open 4f shells, so it melted Y in place of Gd, and only the DFT relaxation tells the two apart. There Gd is trivalent, with its 4f electrons held in the core, so their levels are left out of the gap. Our DFT code has no PAW file of Eu, Gd or Yb with 4f in the core, so VASP calculated these cells. The undoped ones are our DFT code's. The blank's layer has as many cations as this one. What HSE06 adds to the blank is taken from a blank with eight. No cell was tested for whether bonds still join the silica to the hafnia.", "check_against_measurements": "At this dose the method failed its check. With La, Al and Y, mean shifts from the blank were 0.37 V off, where predicting no shift gives 0.29, though the three came out in the measured order. From the stack with no layer, which wasn't the check's zero, they were 0.20 V off. The measured values were interpolated or scaled from other doses, and the other elements and quantities are unchecked at this one. Measured with Gd alone, in other stacks: about −0.35 V from a cap of unknown dose, though +0.11 V without the gate's silicon overlayer (Caraveo-Frescas et al., Applied Physics Letters, 2012). Measured with La alone, in other stacks: −55 mV for each 10¹⁴/cm² (Suarez-Segovia et al., IEEE Electron Device Letters), and −0.35 V from a cap of unknown dose (Sato et al., VLSI Symposium 2008).", "limits": "There is no silicon channel, gate metal or fixed charge, and the layer was put at the interface by hand. The potentials have no explicit long-range electrostatics. PET-MAD's energies favour large dipoles more than r²SCAN's do, so it probably exaggerates differences between layers. The slab's free faces can set its gap. The melt's height is fixed by an assumed volume for each oxide, which the added thickness mostly repeats.", "note": "This is one small glass. Its step scatters from glass to glass by 0.6 to 1.2 V, depending on the layer, so only the mean of many is a prediction. A state's shares are of its weight inside VASP's PAW spheres, and another division would give other shares.", "zero_of_the_shifts": "The blank only adds HfO₂ to HfO₂, which should shift nothing, yet its vacuum step lies 0.41 ± 0.05 V from that of the stack with no layer, for an unknown cause. So the zero of these shifts is unsure by about that much, and those from the blank were mostly more negative than the measured ones.", "threshold_shift_of_all_cells_V": {"mean": -0.717, "standard_error": 0.077, "cells": 127, "mean_from_the_stack_with_no_layer": -0.307}, "r2SCAN": {"vacuum_step_hafnia_less_silica_eV": -2.475, "slab_gap_eV": 3.413, "highest_filled_state_shares": {"Si": 0.01, "O": 0.98, "Hf": 0.0, "Gd": 0.0, "La": 0.01}, "lowest_empty_state_shares": {"Si": 0.0, "O": 0.15, "Hf": 0.85, "Gd": 0.0, "La": 0.0}, "threshold_shift_V": 1.212, "largest_force_left_eV_per_angstrom": 0.281, "dopants": {"Gd": {"effective_coordination_number": 5.68, "oxygen_bond_angstrom": 2.302, "share_of_its_oxygens_on_Si": 0.33, "share_of_its_oxygens_on_Hf": 0.64}, "La": {"effective_coordination_number": 4.97, "oxygen_bond_angstrom": 2.4, "share_of_its_oxygens_on_Si": 0.58, "share_of_its_oxygens_on_Hf": 0.35}}, "Si_O_Si_bridges": 39, "oxygens_on_one_Si": 18, "O_O_bonds": 0}, "structure_from_the_learned_potentials": {"cell_angstrom": [10.5, 10.5, 31.0], "elements": "Si Si O O Si O Si O Si Si O O O O O O Si O O Si O O Si O O O O O Si O O O O Si O O Si Si O O Si O Si Si O O Si Si O O O O O O Si O O O O O O O Si O O Si O Si Si O O Si O O O Hf Hf O Hf Hf O Hf Hf O O O O O O Hf O O O O O O O O O Hf Hf O O O Hf Hf O O O Hf O O O O Hf O Hf O O Hf Hf O Hf Hf Hf Hf O O O O O Hf O Hf O O O O O Hf O O O Hf O Gd O Gd O O Gd La O Gd O O La O La Gd O O O O O O La La O Gd O O O La", "tags": "101011110001111000100001101100000001100111100011101010011100011000010001112212221112122122111221222121121112122221211122121121211122221121211122111111111111111111111111111111", "positions_angstrom": [[0.41, 3.852, 11.834], [3.743, 7.962, 6.266], [0.315, 7.563, 13.233], [6.683, 7.696, 8.162], [9.689, 6.66, 12.375], [1.239, 7.827, 9.592], [4.112, 1.225, 12.272], [2.707, 5.619, 9.309], [7.82, 4.75, 7.32], [2.595, 2.684, 7.596], [5.491, 1.182, 6.433], [0.864, 1.12, 10.89], [3.924, 2.768, 12.769], [6.342, 9.034, 12.998], [6.254, 10.13, 10.619], [7.615, 5.301, 8.838], [2.109, 6.927, 8.576], [10.08, 1.79, 8.432], [6.176, 6.715, 10.569], [6.416, 6.373, 9.046], [4.412, 10.348, 8.395], [3.906, 3.559, 7.915], [4.159, 0.345, 6.858], [8.179, 0.47, 12.539], [8.286, 6.291, 18.641], [9.396, 4.462, 7.156], [0.856, 4.017, 15.111], [4.188, 1.13, 10.667], [6.806, 7.455, 6.55], [1.114, 6.364, 7.444], [6.284, 1.548, 8.929], [2.072, 2.208, 9.032], [2.573, 7.153, 5.414], [4.028, 4.717, 9.036], [5.128, 5.672, 8.383], [10.128, 5.103, 12.478], [10.13, 8.19, 9.738], [6.64, 1.864, 7.364], [7.368, 5.939, 6.294], [1.972, 4.198, 11.842], [0.241, 7.948, 14.859], [8.899, 3.006, 14.97], [6.775, 10.346, 12.162], [9.496, 8.738, 6.622], [3.752, 9.564, 5.966], [1.523, 3.654, 6.922], [5.771, 0.3, 17.073], [0.59, 2.078, 9.667], [4.342, 4.155, 10.546], [0.493, 5.216, 5.226], [8.418, 6.714, 13.372], [6.892, 3.44, 7.087], [1.752, 8.086, 15.411], [9.544, 8.254, 8.183], [1.056, 6.641, 5.852], [9.568, 6.995, 10.794], [9.851, 9.488, 10.581], [10.486, 3.47, 10.335], [3.296, 7.754, 7.831], [2.926, 1.389, 6.705], [8.011, 1.134, 6.966], [9.94, 6.826, 15.794], [3.565, 4.17, 11.983], [10.473, 7.84, 5.669], [5.292, 7.533, 5.934], [9.605, 1.288, 6.938], [10.063, 10.273, 6.556], [5.278, 0.493, 9.631], [0.107, 3.94, 6.218], [7.954, 8.522, 6.08], [10.096, 2.412, 5.83], [10.478, 2.73, 14.558], [5.841, 2.122, 22.124], [0.193, 9.217, 21.983], [1.938, 4.013, 23.956], [8.658, 0.511, 25.338], [10.082, 6.736, 17.948], [4.656, 7.517, 23.763], [3.411, 0.514, 25.348], [6.072, 2.263, 24.238], [4.32, 10.147, 16.702], [1.664, 9.113, 20.342], [4.932, 4.61, 17.763], [9.909, 4.016, 23.752], [0.59, 2.304, 22.122], [9.908, 0.514, 23.756], [4.707, 2.267, 25.714], [5.833, 9.25, 22.078], [4.657, 0.517, 23.76], [0.825, 5.764, 24.238], [0.593, 1.336, 15.008], [8.085, 7.956, 20.831], [9.013, 2.581, 20.62], [9.906, 7.515, 23.753], [1.937, 7.516, 23.958], [9.115, 0.956, 17.304], [9.955, 2.266, 25.712], [7.515, 9.265, 25.762], [7.515, 5.76, 25.767], [6.78, 9.44, 20.194], [6.072, 9.264, 24.24], [8.618, 5.528, 21.467], [5.679, 0.983, 12.856], [2.264, 2.264, 25.774], [9.751, 7.339, 21.694], [9.794, 0.733, 21.544], [5.902, 5.959, 22.023], [2.266, 9.264, 25.773], [0.66, 0.434, 20.107], [3.41, 7.514, 25.35], [7.187, 0.514, 23.946], [4.657, 4.021, 23.762], [1.937, 0.514, 23.96], [3.137, 9.38, 21.703], [0.824, 2.263, 24.242], [3.384, 4.174, 16.501], [7.101, 6.13, 20.25], [2.348, 9.588, 18.559], [9.956, 9.26, 25.712], [8.661, 7.51, 25.339], [2.032, 5.734, 20.158], [7.514, 2.261, 25.761], [4.546, 0.578, 21.688], [4.395, 7.503, 21.654], [0.823, 9.263, 24.241], [1.336, 4.078, 17.076], [7.187, 4.014, 23.948], [3.335, 5.752, 21.706], [6.572, 9.615, 17.985], [9.927, 8.696, 17.734], [7.184, 7.512, 23.954], [3.41, 4.013, 25.349], [9.956, 5.761, 25.709], [8.66, 4.011, 25.337], [3.313, 4.279, 19.396], [3.386, 2.099, 21.259], [4.707, 5.764, 25.724], [5.029, 10.411, 19.864], [2.264, 5.764, 25.769], [9.938, 4.009, 21.634], [8.155, 0.179, 20.677], [1.499, 5.92, 18.005], [4.709, 9.266, 25.719], [6.07, 5.761, 24.246], [5.644, 7.603, 19.933], [8.489, 5.169, 15.239], [5.98, 1.832, 17.485], [8.402, 9.659, 16.501], [1.402, 2.279, 17.825], [0.432, 7.353, 19.991], [4.74, 9.627, 14.413], [6.119, 6.618, 12.746], [0.044, 2.678, 12.918], [1.776, 2.353, 19.964], [0.648, 5.796, 22.084], [6.68, 4.278, 16.708], [8.247, 2.852, 18.215], [9.947, 9.353, 14.963], [10.458, 10.5, 12.501], [4.244, 8.461, 18.276], [0.642, 4.221, 20.024], [6.77, 4.607, 13.991], [9.799, 4.548, 17.281], [4.739, 7.544, 14.601], [3.991, 5.371, 12.957], [6.525, 0.131, 15.59], [0.963, 0.087, 16.936], [3.164, 6.149, 15.059], [6.08, 4.492, 19.566], [4.718, 3.948, 21.418], [3.268, 0.138, 13.085], [4.576, 6.471, 17.387], [3.056, 7.534, 19.968], [6.488, 2.631, 14.703]]}, "structure_after_r2SCAN": {"cell_angstrom": [10.5, 10.5, 31.0], "elements": "Si Si O O Si O Si O Si Si O O O O O O Si O O Si O O Si O O O O O Si O O O O Si O O Si Si O O Si O Si Si O O Si Si O O O O O O Si O O O O O O O Si O O Si O Si Si O O Si O O O Hf Hf O Hf Hf O Hf Hf O O O O O O Hf O O O O O O O O O Hf Hf O O O Hf Hf O O O Hf O O O O Hf O Hf O O Hf Hf O Hf Hf Hf Hf O O O O O Hf O Hf O O O O O Hf O O O Hf O Gd O Gd O O Gd La O Gd O O La O La Gd O O O O O O La La O Gd O O O La", "tags": "101011110001111000100001101100000001100111100011101010011100011000010001112212221112122122111221222121121112122221211122121121211122221121211122111111111111111111111111111111", "positions_angstrom": [[0.426, 3.858, 11.8], [3.743, 7.962, 6.266], [0.468, 7.412, 12.999], [6.683, 7.696, 8.162], [9.71, 6.585, 12.268], [1.24, 7.851, 9.58], [3.881, 1.111, 12.163], [2.709, 5.623, 9.311], [7.82, 4.75, 7.32], [2.595, 2.684, 7.596], [5.491, 1.182, 6.433], [0.844, 0.945, 10.752], [3.668, 2.644, 12.648], [6.252, 8.942, 13.01], [6.245, 10.106, 10.598], [7.615, 5.301, 8.838], [2.109, 6.927, 8.576], [10.08, 1.79, 8.432], [6.184, 6.717, 10.576], [6.416, 6.373, 9.046], [4.412, 10.348, 8.395], [3.906, 3.559, 7.915], [4.159, 0.345, 6.858], [7.961, 0.525, 12.686], [8.31, 6.108, 18.197], [9.396, 4.462, 7.156], [1.033, 3.809, 14.975], [4.132, 1.088, 10.584], [6.806, 7.455, 6.55], [1.114, 6.364, 7.444], [6.284, 1.548, 8.929], [2.072, 2.208, 9.032], [2.573, 7.153, 5.414], [4.028, 4.717, 9.036], [5.128, 5.672, 8.383], [9.999, 4.983, 12.513], [10.108, 8.102, 9.721], [6.64, 1.864, 7.364], [7.368, 5.939, 6.294], [1.935, 4.394, 11.834], [0.431, 7.805, 14.611], [9.102, 2.802, 14.805], [6.639, 10.257, 12.171], [9.496, 8.738, 6.622], [3.752, 9.564, 5.966], [1.523, 3.654, 6.922], [5.675, 0.288, 16.981], [0.599, 2.03, 9.642], [4.322, 4.134, 10.544], [0.493, 5.216, 5.226], [8.478, 6.808, 13.29], [6.892, 3.44, 7.087], [1.936, 8.101, 15.145], [9.544, 8.254, 8.183], [1.056, 6.641, 5.852], [9.628, 6.795, 10.669], [9.699, 9.288, 10.69], [10.524, 3.42, 10.321], [3.296, 7.754, 7.831], [2.926, 1.389, 6.705], [8.011, 1.134, 6.966], [10.295, 6.58, 15.522], [3.517, 4.122, 11.962], [10.473, 7.84, 5.669], [5.292, 7.533, 5.934], [9.605, 1.288, 6.938], [10.063, 10.273, 6.556], [5.277, 0.482, 9.609], [0.107, 3.94, 6.218], [7.954, 8.522, 6.08], [10.096, 2.412, 5.83], [10.679, 2.533, 14.411], [5.959, 1.795, 21.765], [0.279, 8.909, 21.643], [2.01, 3.721, 23.573], [8.729, 0.22, 24.955], [10.178, 6.534, 17.654], [4.728, 7.225, 23.38], [3.482, 0.222, 24.965], [6.143, 1.971, 23.854], [4.238, 10.108, 16.59], [1.76, 8.804, 20.033], [5.107, 4.092, 17.419], [9.98, 3.724, 23.369], [0.65, 2.017, 21.766], [9.979, 0.223, 23.373], [4.778, 1.975, 25.331], [5.927, 8.954, 21.718], [4.728, 0.226, 23.377], [0.896, 5.472, 23.855], [0.738, 1.098, 14.777], [8.162, 7.684, 20.466], [9.159, 2.275, 20.235], [9.977, 7.223, 23.37], [2.009, 7.224, 23.575], [9.03, 0.665, 16.922], [10.027, 1.974, 25.329], [7.587, 8.973, 25.379], [7.586, 5.468, 25.384], [6.85, 9.157, 19.818], [6.143, 8.972, 23.857], [8.719, 5.241, 20.999], [5.42, 0.807, 12.8], [2.336, 1.972, 25.39], [9.815, 7.054, 21.317], [9.855, 0.441, 21.172], [6.011, 5.701, 21.642], [2.337, 8.972, 25.389], [0.72, 0.096, 19.762], [3.481, 7.222, 24.966], [7.258, 0.222, 23.563], [4.728, 3.729, 23.379], [2.008, 0.222, 23.576], [3.224, 9.09, 21.394], [0.896, 1.972, 23.858], [3.443, 3.815, 16.296], [7.184, 5.879, 19.82], [2.326, 9.174, 18.21], [10.028, 8.968, 25.329], [8.732, 7.218, 24.956], [2.166, 5.451, 19.817], [7.585, 1.969, 25.378], [4.628, 0.272, 21.333], [4.509, 7.22, 21.284], [0.895, 8.971, 23.858], [1.452, 3.823, 16.927], [7.259, 3.722, 23.564], [3.442, 5.473, 21.357], [6.556, 9.474, 17.68], [9.788, 8.442, 17.383], [7.255, 7.22, 23.571], [3.481, 3.722, 24.966], [10.027, 5.469, 25.326], [8.731, 3.719, 24.954], [3.363, 3.931, 19.1], [3.483, 1.797, 20.988], [4.778, 5.473, 25.341], [5.046, 10.067, 19.537], [2.335, 5.472, 25.386], [10.009, 3.737, 21.253], [8.184, -0.1, 20.397], [1.668, 5.74, 17.693], [4.78, 8.974, 25.335], [6.141, 5.47, 23.862], [5.732, 7.335, 19.55], [8.673, 4.984, 14.988], [5.772, 1.749, 17.64], [8.239, 9.425, 16.038], [1.344, 1.996, 17.561], [0.505, 7.083, 19.644], [4.476, 9.549, 14.368], [6.156, 6.521, 12.738], [0.209, 2.574, 12.778], [1.847, 2.048, 19.691], [0.715, 5.513, 21.728], [6.829, 3.891, 16.349], [8.342, 2.615, 17.833], [10.03, 9.147, 14.721], [10.486, 10.429, 12.431], [4.31, 8.132, 17.849], [0.74, 3.976, 19.67], [7.012, 4.482, 13.655], [9.932, 4.38, 17.073], [4.761, 7.477, 14.75], [4.087, 5.211, 12.999], [6.381, 0.282, 15.47], [0.865, -0.191, 16.736], [3.228, 5.934, 15.072], [6.22, 4.202, 19.211], [4.856, 3.644, 21.037], [2.999, -0.005, 12.892], [4.725, 5.999, 17.15], [3.158, 7.255, 19.661], [6.842, 2.363, 14.093]]}, "run_times": ["melt and quench of 2 cells with the learned potential PET-MAD, 64 runs (174 atoms): 2,532 to 4,941 s each on 4 vCPUs (AMD EPYC, Intel Xeon).", "r²SCAN relaxation in VASP, 127 runs (174 atoms): 2,236 to 8,205 s each on 16 vCPUs (AMD EPYC, Intel Xeon).", "HSE06 single point in VASP, 4 runs (174 atoms): 1,864 to 2,504 s each on 16 vCPUs (AMD EPYC, Intel Xeon)."]}